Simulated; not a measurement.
{"compound": "C8H20Sb2", "formula": "C8H20Sb2", "g_per_mol": 359.8, "smiles": "C[CH2][Sb]([CH2]C)[Sb]([CH2]C)[CH2]C", "crystal": "The start is a measured structure (at 193 K, Schulz et al., 2013, doi:10.1021/om4003413; COD 4089520). As it's used here, it's in P2_1/c and is made of molecules, with 4 C8H20Sb2 in a primitive cell.", "method": "Plane-wave PAW DFT in VASP 6.6.1, at 520 eV, without spin–orbit coupling. rev-vdW-DF2 relaxed the crystal, with its cell and in its starting symmetry unless a mode at Γ proved clearly unstable, and the free molecule. r²SCAN-D4, r²SCAN+rVV10 and, in all but the dearest crystals, PBE0-D4 are single points on those structures. The compound is taken to stay this crystal and to evaporate whole: melting, other crystal forms, the loss of a ligand and decomposition weren't calculated, so a value doesn't show that it can be sublimed. Each molecule is in a cube that keeps it over 9 Å from its images, with a dipole correction. The crystal's k-mesh is 8×2×1 for its energies, in a primitive cell of 6.4×11.9×16.0 Å, and the same for its relaxation, as its chains need many points. PBE0's exact exchange is cut off at 7 Å in both phases. No larger or smaller molecule was tried in the vapour. Every method shares rev-vdW-DF2's harmonic vibrations. The crystal has no thermal expansion or disorder, which overstates the entropy of sublimation and the pressure. The gas is ideal, with one conformer and any mirror image. Above its melting point the real pressure is the liquid's, which is lower. The vibrations come from finite differences, of 0.015 Å in the gas and 0.015 Å in the crystal, in a cell of 360 atoms at one k-point, with Phonopy and no dipole–dipole correction. Imaginary modes count as real, and none as under 8 cm⁻¹. By our own approximation, each group that can turn has a weak further spring, so that its entropy tends to a free rotor's and doesn't grow without limit.", "known_errors": ["In a check against measurements, rev-vdW-DF2 met our marks for enthalpies and temperatures, but missed our mark for changes between like compounds. They're mostly halides, carbonyls, cyclopentadienyls and β-diketonates, with no amide or alkoxide. Some vibrations, single points and gases' shapes were redone after its first scores.", "On 69 measured crystals the enthalpy's mean error was 13% in rev-vdW-DF2, 13% in r²SCAN-D4, 19% in r²SCAN+rVV10 and 11% in PBE0-D4, with biases of +8%, +3%, +17% and +3%. Part of that is the measurements', as two of one compound differ by 13% on average, in the 39 that have several. In rev-vdW-DF2 the change between 92 like pairs was off by 14 kJ/mol (81% of its mean size), with the right sign in 40 of the 53 changes of 10 kJ/mol or more.", "On 29, the kelvins at which a measured pressure is reached were off by 8%, 12%, 8% and 12%, in that order of methods, and the pressures by a mean 1.0, 1.6, 1.0 and 1.7 powers of ten. For the 16 metal-organics, hypothetical packings included, log10 of the calculated pressure over the measured one averaged +1.2, +1.9, +0.1 and +2.4, and 9 M(acac)3's entropies of sublimation were 12 to 20% too high, which r²SCAN+rVV10's high enthalpies offset.", "Hypothetical packings were off by 24% in 25 enthalpies and 15% in 6 temperatures, in rev-vdW-DF2. The worst temperature, ZrBr4's, was off by -44%.", "A second DFT program, our DFT code, repeated 44 early crystals' static energies on the same structures. It differed by a mean 1.5% in r²SCAN+rVV10, but was always lower in rev-vdW-DF2: by 4 to 7% for compounds with carbon, and by up to 18% for halides.", "In small crystals, 680 eV (six tested) or finer grids (five) moved the static energies by 0.6% at most. Another 3 Å on the least vacuum and the mesh's least repeat (eleven) moved them by up to 0.3%, or 2% in SbI3. A larger cell for the vibrations moved six crystals' entropies by up to 1.6%, and their lowest optical modes by up to 7%, but in 39 whose first cell had forces of over 0.04 eV/Å it moved the entropy by up to 6%, and in 17 of those a low mode by 10 to 58%. ", "For a random 30 early molecules of over 35 atoms, a longer search of the gas's shapes, from another seed, gained at most 0.6 kJ/mol (0.3% of the static energy). "], "spin": {"net_unpaired_electrons": "0", "about": "No other spin of the crystal's own molecule was calculated."}, "sublimation": [{"change": "C8H20Sb2, crystal → C8H20Sb2, gas", "static_energy_kJ_per_mol": {"rev-vdW-DF2": 102.9, "r²SCAN-D4": 90.9, "r²SCAN+rVV10": 101.4, "PBE0-D4": 94.1, "range": "12.0 kJ/mol, 12% of their mean size"}, "enthalpy_at_298_K_kJ_per_mol": {"rev-vdW-DF2": 99.3, "r²SCAN-D4": 87.3, "r²SCAN+rVV10": 97.8, "PBE0-D4": 90.5, "range": "12.0 kJ/mol, 13% of their mean size"}, "entropy_at_298_K_and_1_bar_J_per_mol_K": 229, "zero_point_change_kJ_per_mol": -2.3}], "vapour_pressure_over_the_crystal": {"°C": [25, 75, 125], "log10_Pa": {"r²SCAN-D4": [1.6, 3.8, 5.5], "r²SCAN+rVV10": [-0.2, 2.3, 4.1], "PBE0-D4": [1.1, 3.4, 5.0]}, "K_at_which_it_is_133_Pa_(1_Torr)": {"rev-vdW-DF2": 350, "r²SCAN-D4": 308, "r²SCAN+rVV10": 345, "PBE0-D4": 319, "range": "42 K, 13% of their mean size"}}, "parts_of_the_first_static_energy_kJ_per_mol": {"parting_the_rigid_molecules_in_rev-vdW-DF2": 105.3, "their_relaxing_in_the_gas_in_rev-vdW-DF2": -2.4, "the_D4_term_of_r²SCAN-D4": 56.5, "the_D4_term_of_PBE0-D4": 100.0}, "in_rev-vdW-DF2": {"mean_bonds_Å": {"measured": {"Sb–Sb": 2.842, "Sb–C": 2.177}, "relaxed_crystal": {"Sb–C": 2.21}, "gas": {"Sb–Sb": 2.871, "Sb–C": 2.212}}, "crystal": {"density_g_per_cm3": 1.994, "short_contacts_between_molecules_Å": {"Sb···H": 3.25, "Sb···C": 3.91}, "lowest_optical_modes_at_Γ_cm-1": "15 21 23 30 31 33 37 39 46 47 49 52", "space_group": "P2_1/c", "hall_symbol": "-P 2ybc", "cell_Å_and_degrees": [6.374, 16.006, 11.906, 90.0, 99.292, 90.0], "fractional_sites": "Sb 0.6947 0.2407 0.8879; Sb 0.1544 0.2376 0.8943; C 0.7603 0.0986 0.7063; C 0.6766 0.4101 0.7571; C 0.0810 0.0999 0.0790; C 0.1726 0.4066 0.0243; C 0.6329 0.1187 0.8008; C 0.6334 0.3177 0.7325; C 0.2081 0.1157 0.9831; C 0.2145 0.3143 0.0496; H 0.7383 0.1461 0.6383; H 0.7107 0.0379 0.6660; H 0.9323 0.0943 0.7383; H 0.5847 0.4337 0.8215; H 0.6323 0.4487 0.6798; H 0.8463 0.4221 0.7891; H 0.1074 0.1489 0.1449; H 0.1258 0.0398 0.1220; H 0.9086 0.0974 0.0475; H 0.2086 0.4449 0.1022; H 0.2714 0.4307 0.9633; H 0.0049 0.4184 0.9878; H 0.6582 0.0715 0.8691; H 0.4609 0.1198 0.7679; H 0.7288 0.2931 0.6705; H 0.4645 0.3068 0.6987; H 0.1761 0.0676 0.9162; H 0.3807 0.1148 0.0148; H 0.1162 0.2903 0.1106; H 0.3825 0.3031 0.0850"}, "gas": {"C8H20Sb2": {"search": "The learned potential OrbMol-v2 relaxed 32 shaken starts, with any groups turned, and no other isomer tried. DFT relaxed the shape that it has in the crystal's start, and the potential's lowest. They ended within 0.3 kJ/mol.", "dipole_D": 0.54, "symmetry_within_0.3_Å": {"symmetry_number": 2, "is_chiral": true}, "lowest_modes_cm-1": "31 42 45 62 65 82 84 99 115 120 126 165", "structure_Å": "Sb 0.579 0.967 -0.890; Sb -0.581 -0.920 0.937; C 2.481 -1.565 -1.390; C 1.930 2.305 1.579; C -2.310 -1.526 -1.694; C -2.138 1.473 2.189; C 1.585 -0.574 -2.124; C 2.308 1.390 0.417; C -1.431 -2.208 -0.651; C -2.401 0.291 1.260; H 3.321 -1.063 -0.888; H 2.913 -2.302 -2.088; H 1.929 -2.127 -0.619; H 1.499 3.256 1.228; H 2.807 2.550 2.200; H 1.186 1.829 2.240; H -3.203 -1.071 -1.240; H -2.662 -2.248 -2.450; H -1.772 -0.726 -2.227; H -3.061 2.044 2.383; H -1.741 1.147 3.164; H -1.407 2.173 1.752; H 0.771 -1.086 -2.660; H 2.154 -0.006 -2.876; H 2.707 0.432 0.777; H 3.070 1.856 -0.229; H -0.562 -2.700 -1.116; H -1.989 -2.991 -0.112; H -2.766 0.627 0.279; H -3.150 -0.396 1.685"}}}, "run_times": ["r²SCAN single point on a molecule, to choose its spin, in VASP (30 atoms): 47 s on 16 vCPUs (AMD EPYC).", "rev-vdW-DF2 relaxation of a crystal and its cell in VASP (120 atoms): 1,785 s on 16 vCPUs (AMD EPYC).", "rev-vdW-DF2 force constants of a crystal by finite differences in VASP, 15 runs (360 atoms): 2,074 to 2,989 s each on 32 vCPUs (AMD EPYC, Intel Xeon).", "phonons and free energies from the force constants, in Phonopy (120 atoms): 5 s on 4 vCPUs (AMD EPYC).", "single points on a crystal, up to r²SCAN+rVV10, in VASP (120 atoms): 877 s on 16 vCPUs (AMD EPYC).", "single points on a crystal, up to PBE0, in VASP (120 atoms): 9,903 s on 32 vCPUs (AMD EPYC).", "rev-vdW-DF2 single point on a molecule in its crystal's shape, in VASP (30 atoms): 71 s on 16 vCPUs (Intel Xeon).", "a search of a molecule's shapes, with the learned potential OrbMol-v2 (30 atoms): 59 s on 8 vCPUs (AMD EPYC).", "rev-vdW-DF2 relaxation of a molecule in VASP, 2 runs (30 atoms): 195 to 329 s each on 16 vCPUs (AMD EPYC).", "rev-vdW-DF2 force constants of a molecule by finite differences in VASP, 2 runs (30 atoms): 1,714 to 2,085 s each on 16 vCPUs (AMD EPYC).", "single points on a molecule, up to r²SCAN+rVV10, in VASP (30 atoms): 191 s on 16 vCPUs (AMD EPYC).", "single points on a molecule, up to PBE0, in VASP (30 atoms): 136 s on 16 vCPUs (AMD EPYC)."]}